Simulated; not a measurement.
{"material": "amorphous Y₀.₆Ti₀.₄O₁.₇ on 4H-SiC", "family": "amorphous insulators on GaN and silicon carbide", "design": {"channel": "4H-SiC", "host": "Y", "guest": "Ti", "share": 0.4, "nitrogen": 0}, "what": "one periodic stack of amorphous Y₀.₆Ti₀.₄O₁.₇ and 4H-SiC(0001), with two interfaces", "formula": "Ti13Y20C120H24O68Si120", "method": "Quenched from the melt with the learned potential PET-MAD, and partly relaxed in r²SCAN with the channel's inner planes held. The barriers use this stack's line-up, HSE06 edges for the channel, and dielectric-dependent PBE0 edges for the vibrating glass. The channel is two mirrored halves, whose backs are capped with hydrogen and face each other across a gap.", "check_against_measurements": {"summary": "Barriers for holes were compared with 18 photoemission values from three groups, mostly of simple oxides on GaN. A change of insulator within one group's values was 0.63 eV off, against 1.03 eV for predicting no change, but among the metal oxides alone it was hardly better than predicting no change. Barriers for electrons failed the same check (1.6 eV off, no better than no change), and oxynitrides, the interface's own dipole and the other properties are unchecked.", "properties": {"barrier for holes": {"bar": "missed, with an error in a change of 0.63 eV, where 0.5 was allowed and predicting no change gives 1.03", "least_change_taken_as_resolved": "0.65 eV"}}, "failed": {"barrier for electrons": "an error in a change of 1.63 eV, against a bar of 0.50 and 1.60 for predicting no change"}}, "known_limit": "Against 12 measured cases on GaN and SiC, ten of this method's conduction edges were within about 0.8 eV, as often high as low. MgO's was about 3 eV too low, and that of an oxide of Al and Ti 1.5 eV too high. So a change in the barrier for electrons between insulators was no better than predicting none.", "caveats": ["By our own rule, a cell is partly crystallised if its cations' strongest Bragg peak is over half a perfect crystal's. Glassy ones have 0.15 to 0.4 of it, and some lie between.", "The hybrid's gaps of these glasses can miss those of real films by about 2 eV either way. Silica's is 9.9 eV against a measured 8.9 (Afanas'ev and Stesmans, 2000), and MgO's barriers on GaN are 2.3 eV for holes and 0.1 for electrons, against a measured 1.2 and 2.8 (Supardan and colleagues, 2019)."], "quench_ps": 13.8, "partly_crystallised": false, "strongest_bragg_peak_of_the_cations": 0.39, "barriers_ev": {"electrons": 0.146, "holes": 2.188}, "r2scan_gap_at_one_k_point_ev": 1.786, "largest_force_left_ev_angstrom": 0.098, "structure_from_learned_potential": {"lattice_angstrom": [[9.228, 5.328, 0.0], [-9.228, 5.328, 0.0], [0.0, 0.0, 43.082]], "sites_fractional": [["Si", 0.9931, 0.4988, 0.6357], ["Si", 0.1645, 0.8321, 0.6369], ["Si", 0.9897, 0.9883, 0.6383], ["Si", 0.1596, 0.3321, 0.6373], ["Si", 0.33, 0.6663, 0.6361], ["Si", 0.3241, 0.1631, 0.6366], ["Si", 0.4965, 0.4968, 0.6371], ["Si", 0.6584, 0.8266, 0.6347], ["Si", 0.5009, 0.9992, 0.6359], ["Si", 0.664, 0.3289, 0.6362], ["Si", 0.8226, 0.6565, 0.6363], ["Si", 0.8302, 0.1631, 0.6374], ["C", 0.1642, 0.6657, 0.622], ["C", 0.3309, 0.9994, 0.6221], ["C", 0.1571, 0.1618, 0.623], ["C", 0.3308, 0.498, 0.6228], ["C", 0.495, 0.8304, 0.6209], ["C", 0.4952, 0.3304, 0.6229], ["C", 0.6601, 0.6609, 0.6213], ["C", 0.8278, 0.9942, 0.622], ["C", 0.6656, 0.1655, 0.6215], ["C", 0.8266, 0.4952, 0.6208], ["C", 0.9942, 0.8257, 0.6225], ["C", 0.9957, 0.332, 0.6219], ["Si", 0.1665, 0.6668, 0.5779], ["Si", 0.3328, 1.0, 0.578], ["Si", 0.1642, 0.1654, 0.5784], ["Si", 0.3332, 0.4997, 0.5781], ["Si", 0.499, 0.8329, 0.5773], ["Si", 0.4992, 0.3331, 0.5781], ["Si", 0.6654, 0.6653, 0.5775], ["Si", 0.8328, 0.9992, 0.5781], ["Si", 0.6669, 0.1668, 0.5778], ["Si", 0.8322, 0.499, 0.5774], ["Si", 0.999, 0.832, 0.5783], ["Si", 0.9991, 0.3328, 0.5781], ["C", 0.1667, 0.5, 0.5632], ["C", 0.3333, 0.8333, 0.5632], ["C", 0.1667, 1.0, 0.5632], ["C", 0.3333, 0.3333, 0.5632], ["C", 0.5, 0.6667, 0.5632], ["C", 0.5, 0.1667, 0.5632], ["C", 0.6667, 0.5, 0.5632], ["C", 0.8333, 0.8333, 0.5632], ["C", 0.6667, 1.0, 0.5632], ["C", 0.8333, 0.3333, 0.5632], ["C", 0.0, 0.6667, 0.5632], ["C", 0.0, 0.1667, 0.5632], ["Si", 0.1667, 0.5, 0.5192], ["Si", 0.3333, 0.8333, 0.5192], ["Si", 0.1667, 1.0, 0.5192], ["Si", 0.3333, 0.3333, 0.5192], ["Si", 0.5, 0.6667, 0.5192], ["Si", 0.5, 0.1667, 0.5192], ["Si", 0.6667, 0.5, 0.5192], ["Si", 0.8333, 0.8333, 0.5192], ["Si", 0.6667, 1.0, 0.5192], ["Si", 0.8333, 0.3333, 0.5192], ["Si", 0.0, 0.6667, 0.5192], ["Si", 0.0, 0.1667, 0.5192], ["C", 0.1667, 0.6667, 0.5046], ["C", 0.3333, 0.0, 0.5046], ["C", 0.1667, 0.1667, 0.5046], ["C", 0.3333, 0.5, 0.5046], ["C", 0.5, 0.8333, 0.5046], ["C", 0.5, 0.3333, 0.5046], ["C", 0.6667, 0.6667, 0.5046], ["C", 0.8333, 0.0, 0.5046], ["C", 0.6667, 0.1667, 0.5046], ["C", 0.8333, 0.5, 0.5046], ["C", 0.0, 0.8333, 0.5046], ["C", 0.0, 0.3333, 0.5046], ["Si", 0.1667, 0.6667, 0.4607], ["Si", 0.3333, 0.0, 0.4607], ["Si", 0.1667, 0.1667, 0.4607], ["Si", 0.3333, 0.5, 0.4607], ["Si", 0.5, 0.8333, 0.4607], ["Si", 0.5, 0.3333, 0.4607], ["Si", 0.6667, 0.6667, 0.4607], ["Si", 0.8333, 0.0, 0.4607], ["Si", 0.6667, 0.1667, 0.4607], ["Si", 0.8333, 0.5, 0.4607], ["Si", 0.0, 0.8333, 0.4607], ["Si", 0.0, 0.3333, 0.4607], ["C", 1.0, 0.5, 0.4463], ["C", 0.1667, 0.8333, 0.4463], ["C", 0.0, 0.0, 0.4463], ["C", 0.1667, 0.3333, 0.4463], ["C", 0.3333, 0.6667, 0.4463], ["C", 0.3333, 0.1667, 0.4463], ["C", 0.5, 0.5, 0.4463], ["C", 0.6667, 0.8333, 0.4463], ["C", 0.5, 1.0, 0.4463], ["C", 0.6667, 0.3333, 0.4463], ["C", 0.8333, 0.6667, 0.4463], ["C", 0.8333, 0.1667, 0.4463], ["Si", 1.0, 0.5, 0.4023], ["Si", 0.1667, 0.8333, 0.4023], ["Si", 0.0, 0.0, 0.4023], ["Si", 0.1667, 0.3333, 0.4023], ["Si", 0.3333, 0.6667, 0.4023], ["Si", 0.3333, 0.1667, 0.4023], ["Si", 0.5, 0.5, 0.4023], ["Si", 0.6667, 0.8333, 0.4023], ["Si", 0.5, 1.0, 0.4023], ["Si", 0.6667, 0.3333, 0.4023], ["Si", 0.8333, 0.6667, 0.4023], ["Si", 0.8333, 0.1667, 0.4023], ["C", 0.1667, 0.6667, 0.3877], ["C", 0.3333, 0.0, 0.3877], ["C", 0.1667, 0.1667, 0.3877], ["C", 0.3333, 0.5, 0.3877], ["C", 0.5, 0.8333, 0.3877], ["C", 0.5, 0.3333, 0.3877], ["C", 0.6667, 0.6667, 0.3877], ["C", 0.8333, 0.0, 0.3877], ["C", 0.6667, 0.1667, 0.3877], ["C", 0.8333, 0.5, 0.3877], ["C", 0.0, 0.8333, 0.3877], ["C", 0.0, 0.3333, 0.3877], ["H", 0.1667, 0.6667, 0.3628], ["H", 0.3333, 0.0, 0.3628], ["H", 0.1667, 0.1667, 0.3628], ["H", 0.3333, 0.5, 0.3628], ["H", 0.5, 0.8333, 0.3628], ["H", 0.5, 0.3333, 0.3628], ["H", 0.6667, 0.6667, 0.3628], ["H", 0.8333, 0.0, 0.3628], ["H", 0.6667, 0.1667, 0.3628], ["H", 0.8333, 0.5, 0.3628], ["H", 0.0, 0.8333, 0.3628], ["H", 0.0, 0.3333, 0.3628], ["Si", 0.0009, 0.5019, 0.9994], ["Si", 0.17, 0.8416, 0.0001], ["Si", 0.0011, 0.0032, 0.9988], ["Si", 0.1712, 0.3382, 0.0006], ["Si", 0.3431, 0.6738, 0.0002], ["Si", 0.3339, 0.1699, 0.0013], ["Si", 0.5045, 0.5055, 0.0018], ["Si", 0.6693, 0.836, 0.9997], ["Si", 0.5039, 0.0056, 0.9976], ["Si", 0.6715, 0.3386, 0.9996], ["Si", 0.8342, 0.6687, 0.0009], ["Si", 0.837, 0.1694, 0.9974], ["C", 0.171, 0.6713, 0.0127], ["C", 0.3376, 0.0047, 0.0145], ["C", 0.1665, 0.1689, 0.0149], ["C", 0.3371, 0.5045, 0.0153], ["C", 0.5051, 0.84, 0.0143], ["C", 0.5029, 0.3365, 0.0144], ["C", 0.6691, 0.6709, 0.0156], ["C", 0.8353, 0.0028, 0.0134], ["C", 0.6706, 0.1709, 0.0132], ["C", 0.8365, 0.5033, 0.015], ["C", 0.0011, 0.8367, 0.0144], ["C", 0.0025, 0.3357, 0.0139], ["Si", 0.1674, 0.6674, 0.0578], ["Si", 0.3344, 0.0008, 0.0583], ["Si", 0.166, 0.1666, 0.0585], ["Si", 0.3339, 0.5008, 0.0588], ["Si", 0.5011, 0.8349, 0.0582], ["Si", 0.5007, 0.3336, 0.0585], ["Si", 0.667, 0.6677, 0.0589], ["Si", 0.8336, 0.0006, 0.0578], ["Si", 0.6674, 0.1672, 0.0575], ["Si", 0.8339, 0.5002, 0.0585], ["Si", 0.0001, 0.8341, 0.0583], ["Si", 0.9999, 0.3333, 0.058], ["C", 0.1667, 0.5, 0.0729], ["C", 0.3333, 0.8333, 0.0729], ["C", 0.1667, 1.0, 0.0729], ["C", 0.3333, 0.3333, 0.0729], ["C", 0.5, 0.6667, 0.0729], ["C", 0.5, 0.1667, 0.0729], ["C", 0.6667, 0.5, 0.0729], ["C", 0.8333, 0.8333, 0.0729], ["C", 0.6667, 1.0, 0.0729], ["C", 0.8333, 0.3333, 0.0729], ["C", 0.0, 0.6667, 0.0729], ["C", 0.0, 0.1667, 0.0729], ["Si", 0.1667, 0.5, 0.1169], ["Si", 0.3333, 0.8333, 0.1169], ["Si", 0.1667, 1.0, 0.1169], ["Si", 0.3333, 0.3333, 0.1169], ["Si", 0.5, 0.6667, 0.1169], ["Si", 0.5, 0.1667, 0.1169], ["Si", 0.6667, 0.5, 0.1169], ["Si", 0.8333, 0.8333, 0.1169], ["Si", 0.6667, 1.0, 0.1169], ["Si", 0.8333, 0.3333, 0.1169], ["Si", 0.0, 0.6667, 0.1169], ["Si", 0.0, 0.1667, 0.1169], ["C", 0.1667, 0.6667, 0.1315], ["C", 0.3333, 0.0, 0.1315], ["C", 0.1667, 0.1667, 0.1315], ["C", 0.3333, 0.5, 0.1315], ["C", 0.5, 0.8333, 0.1315], ["C", 0.5, 0.3333, 0.1315], ["C", 0.6667, 0.6667, 0.1315], ["C", 0.8333, 0.0, 0.1315], ["C", 0.6667, 0.1667, 0.1315], ["C", 0.8333, 0.5, 0.1315], ["C", 0.0, 0.8333, 0.1315], ["C", 0.0, 0.3333, 0.1315], ["Si", 0.1667, 0.6667, 0.1753], ["Si", 0.3333, 0.0, 0.1753], ["Si", 0.1667, 0.1667, 0.1753], ["Si", 0.3333, 0.5, 0.1753], ["Si", 0.5, 0.8333, 0.1753], ["Si", 0.5, 0.3333, 0.1753], ["Si", 0.6667, 0.6667, 0.1753], ["Si", 0.8333, 0.0, 0.1753], ["Si", 0.6667, 0.1667, 0.1753], ["Si", 0.8333, 0.5, 0.1753], ["Si", 0.0, 0.8333, 0.1753], ["Si", 0.0, 0.3333, 0.1753], ["C", 1.0, 0.5, 0.1898], ["C", 0.1667, 0.8333, 0.1898], ["C", 0.0, 0.0, 0.1898], ["C", 0.1667, 0.3333, 0.1898], ["C", 0.3333, 0.6667, 0.1898], ["C", 0.3333, 0.1667, 0.1898], ["C", 0.5, 0.5, 0.1898], ["C", 0.6667, 0.8333, 0.1898], ["C", 0.5, 1.0, 0.1898], ["C", 0.6667, 0.3333, 0.1898], ["C", 0.8333, 0.6667, 0.1898], ["C", 0.8333, 0.1667, 0.1898], ["Si", 1.0, 0.5, 0.2338], ["Si", 0.1667, 0.8333, 0.2338], ["Si", 0.0, 0.0, 0.2338], ["Si", 0.1667, 0.3333, 0.2338], ["Si", 0.3333, 0.6667, 0.2338], ["Si", 0.3333, 0.1667, 0.2338], ["Si", 0.5, 0.5, 0.2338], ["Si", 0.6667, 0.8333, 0.2338], ["Si", 0.5, 1.0, 0.2338], ["Si", 0.6667, 0.3333, 0.2338], ["Si", 0.8333, 0.6667, 0.2338], ["Si", 0.8333, 0.1667, 0.2338], ["C", 0.1667, 0.6667, 0.2484], ["C", 0.3333, 0.0, 0.2484], ["C", 0.1667, 0.1667, 0.2484], ["C", 0.3333, 0.5, 0.2484], ["C", 0.5, 0.8333, 0.2484], ["C", 0.5, 0.3333, 0.2484], ["C", 0.6667, 0.6667, 0.2484], ["C", 0.8333, 0.0, 0.2484], ["C", 0.6667, 0.1667, 0.2484], ["C", 0.8333, 0.5, 0.2484], ["C", 0.0, 0.8333, 0.2484], ["C", 0.0, 0.3333, 0.2484], ["H", 0.1667, 0.6667, 0.2732], ["H", 0.3333, 0.0, 0.2732], ["H", 0.1667, 0.1667, 0.2732], ["H", 0.3333, 0.5, 0.2732], ["H", 0.5, 0.8333, 0.2732], ["H", 0.5, 0.3333, 0.2732], ["H", 0.6667, 0.6667, 0.2732], ["H", 0.8333, 0.0, 0.2732], ["H", 0.6667, 0.1667, 0.2732], ["H", 0.8333, 0.5, 0.2732], ["H", 0.0, 0.8333, 0.2732], ["H", 0.0, 0.3333, 0.2732], ["O", 0.988, 0.5117, 0.6729], ["O", 0.0482, 0.7685, 0.7885], ["O", 0.5222, 0.7319, 0.7935], ["Y", 0.0966, 0.5056, 0.8482], ["Y", 0.9245, 0.5181, 0.7793], ["Y", 0.2536, 0.2731, 0.712], ["Y", 0.4024, 0.2234, 0.8751], ["O", 0.6295, 0.3778, 0.8564], ["O", 0.8292, 0.5373, 0.908], ["O", 0.501, 0.4651, 0.7801], ["O", 0.022, 0.1548, 0.7242], ["O", 0.7635, 0.5615, 0.8061], ["O", 0.207, 0.7306, 0.9122], ["O", 0.6951, 0.0014, 0.8256], ["O", 0.3319, 0.5155, 0.7257], ["O", 0.8552, 0.8395, 0.808], ["Y", 0.1214, 0.5067, 0.707], ["Ti", 0.3371, 0.3359, 0.9356], ["O", 0.9968, 0.4944, 0.9615], ["O", 0.3672, 0.6762, 0.9621], ["O", 0.2123, 0.2004, 0.9106], ["Ti", 0.0247, 0.9212, 0.779], ["O", 0.8174, 0.6587, 0.9633], ["Ti", 0.9602, 0.1995, 0.7581], ["O", 0.5659, 0.5791, 0.8423], ["Ti", 0.5691, 0.4192, 0.8161], ["Y", 0.9688, 0.7633, 0.7056], ["O", 0.8931, 0.8538, 0.7442], ["Ti", 0.4815, 0.662, 0.6998], ["O", 0.7658, 0.0841, 0.7494], ["Y", 0.3732, 0.1703, 0.7763], ["O", 0.0306, 0.6956, 0.8599], ["O", 0.0315, 0.1365, 0.8494], ["O", 0.796, 0.6328, 0.674], ["Y", 0.4705, 0.969, 0.911], ["O", 0.5972, 0.77, 0.7316], ["Y", 0.3612, 0.0126, 0.7017], ["O", 0.1956, 0.9728, 0.7447], ["O", 0.0095, 0.8543, 0.9106], ["Y", 0.5318, 0.7587, 0.8472], ["O", 0.3587, 0.276, 0.8276], ["O", 0.1966, 0.6465, 0.7861], ["Ti", 0.1626, 0.221, 0.8162], ["O", 0.5081, 0.3616, 0.9167], ["Y", 0.8042, 0.9834, 0.7047], ["Ti", 0.0321, 0.6942, 0.9023], ["Ti", 0.1747, 0.0067, 0.9357], ["O", 0.9694, 0.9581, 0.6761], ["O", 0.312, 0.7153, 0.8482], ["Y", 0.8185, 0.3106, 0.9261], ["O", 0.6719, 0.6643, 0.9139], ["O", 0.6826, 0.3589, 0.9614], ["O", 0.5091, 0.9982, 0.6732], ["O", 0.4705, 0.273, 0.7258], ["Y", 0.8317, 0.9012, 0.9218], ["O", 0.5018, 0.5008, 0.6788], ["O", 0.9002, 0.3905, 0.8212], ["O", 0.7927, 0.8654, 0.8671], ["O", 0.3077, 0.031, 0.9082], ["Y", 0.6816, 0.207, 0.8412], ["O", 0.3178, 0.1744, 0.9632], ["O", 0.1702, 0.8423, 0.6754], ["O", 0.8299, 0.1525, 0.6745], ["Y", 0.1757, 0.5232, 0.932], ["Y", 0.7789, 0.6397, 0.858], ["O", 0.3132, 0.1629, 0.6746], ["O", 0.0161, 0.4371, 0.8955], ["O", 0.3755, 0.9526, 0.7889], ["Ti", 0.8626, 0.9896, 0.8324], ["O", 0.3636, 0.5107, 0.9142], ["O", 0.1732, 0.8715, 0.9626], ["O", 0.335, 0.666, 0.6754], ["Ti", 0.2208, 0.7961, 0.7602], ["Ti", 0.6235, 0.4312, 0.7037], ["O", 0.1925, 0.3536, 0.9626], ["O", 0.3806, 0.8523, 0.7347], ["O", 0.222, 0.2705, 0.7698], ["O", 0.0135, 0.39, 0.753], ["O", 0.8417, 0.1701, 0.9597], ["Y", 0.2519, 0.8724, 0.8321], ["O", 0.5031, 0.0069, 0.9602], ["O", 0.6668, 0.8244, 0.9612], ["O", 0.5428, 0.8098, 0.9032], ["Y", 0.6934, 0.6815, 0.7714], ["O", 0.165, 0.349, 0.6752], ["O", 0.0036, 0.0039, 0.9603], ["Y", 0.319, 0.5181, 0.779], ["O", 0.75, 0.5404, 0.7339], ["O", 0.9722, 0.0987, 0.7928], ["Ti", 0.6846, 0.5155, 0.9356], ["O", 0.5859, 0.2622, 0.799], ["O", 0.0728, 0.663, 0.7331], ["Ti", 0.5124, 0.6765, 0.9325], ["O", 0.6617, 0.3332, 0.6749], ["O", 0.1966, 0.4056, 0.821], ["O", 0.6366, 0.8038, 0.6728], ["O", 0.5113, 0.5104, 0.9633], ["O", 0.6778, 0.1519, 0.8935], ["Y", 0.5587, 0.9252, 0.7708], ["O", 0.1728, 0.0339, 0.8077], ["O", 0.4364, 0.0491, 0.8555]]}, "structure_after_r2scan": {"lattice_angstrom": [[9.228, 5.328, 0.0], [-9.228, 5.328, 0.0], [0.0, 0.0, 43.082]], "sites_fractional": [["Si", 0.9941, 0.4988, 0.6359], ["Si", 0.165, 0.8317, 0.6367], ["Si", 0.9904, 0.9877, 0.638], ["Si", 0.1606, 0.332, 0.6371], ["Si", 0.331, 0.6657, 0.636], ["Si", 0.325, 0.1628, 0.6363], ["Si", 0.4973, 0.497, 0.6366], ["Si", 0.6591, 0.827, 0.6344], ["Si", 0.5011, 0.9987, 0.6358], ["Si", 0.6647, 0.3286, 0.6358], ["Si", 0.8233, 0.6564, 0.636], ["Si", 0.8309, 0.1632, 0.6373], ["C", 0.1649, 0.6653, 0.622], ["C", 0.3313, 0.999, 0.622], ["C", 0.1578, 0.1617, 0.623], ["C", 0.3314, 0.4977, 0.6225], ["C", 0.4955, 0.8302, 0.6208], ["C", 0.4959, 0.3302, 0.6228], ["C", 0.661, 0.6615, 0.6211], ["C", 0.8286, 0.9944, 0.622], ["C", 0.666, 0.1649, 0.6214], ["C", 0.8278, 0.4951, 0.6208], ["C", 0.9949, 0.8255, 0.6224], ["C", 0.9963, 0.332, 0.622], ["Si", 0.1667, 0.6667, 0.5779], ["Si", 0.3329, 0.9998, 0.578], ["Si", 0.1642, 0.1653, 0.5784], ["Si", 0.3333, 0.4996, 0.578], ["Si", 0.499, 0.8328, 0.5773], ["Si", 0.4993, 0.3331, 0.578], ["Si", 0.6655, 0.6654, 0.5774], ["Si", 0.8328, 0.9992, 0.5781], ["Si", 0.667, 0.1667, 0.5778], ["Si", 0.8325, 0.4989, 0.5775], ["Si", 0.9991, 0.8318, 0.5782], ["Si", 0.9992, 0.3328, 0.5781], ["C", 0.1667, 0.5, 0.5632], ["C", 0.3333, 0.8333, 0.5632], ["C", 0.1667, 1.0, 0.5632], ["C", 0.3333, 0.3333, 0.5632], ["C", 0.5, 0.6667, 0.5632], ["C", 0.5, 0.1667, 0.5632], ["C", 0.6667, 0.5, 0.5632], ["C", 0.8333, 0.8333, 0.5632], ["C", 0.6667, 1.0, 0.5632], ["C", 0.8333, 0.3333, 0.5632], ["C", 0.0, 0.6667, 0.5632], ["C", 0.0, 0.1667, 0.5632], ["Si", 0.1667, 0.5, 0.5192], ["Si", 0.3333, 0.8333, 0.5192], ["Si", 0.1667, 1.0, 0.5192], ["Si", 0.3333, 0.3333, 0.5192], ["Si", 0.5, 0.6667, 0.5192], ["Si", 0.5, 0.1667, 0.5192], ["Si", 0.6667, 0.5, 0.5192], ["Si", 0.8333, 0.8333, 0.5192], ["Si", 0.6667, 1.0, 0.5192], ["Si", 0.8333, 0.3333, 0.5192], ["Si", 0.0, 0.6667, 0.5192], ["Si", 0.0, 0.1667, 0.5192], ["C", 0.1667, 0.6667, 0.5046], ["C", 0.3333, 0.0, 0.5046], ["C", 0.1667, 0.1667, 0.5046], ["C", 0.3333, 0.5, 0.5046], ["C", 0.5, 0.8333, 0.5046], ["C", 0.5, 0.3333, 0.5046], ["C", 0.6667, 0.6667, 0.5046], ["C", 0.8333, 0.0, 0.5046], ["C", 0.6667, 0.1667, 0.5046], ["C", 0.8333, 0.5, 0.5046], ["C", 0.0, 0.8333, 0.5046], ["C", 0.0, 0.3333, 0.5046], ["Si", 0.1667, 0.6667, 0.4607], ["Si", 0.3333, 0.0, 0.4607], ["Si", 0.1667, 0.1667, 0.4607], ["Si", 0.3333, 0.5, 0.4607], ["Si", 0.5, 0.8333, 0.4607], ["Si", 0.5, 0.3333, 0.4607], ["Si", 0.6667, 0.6667, 0.4607], ["Si", 0.8333, 0.0, 0.4607], ["Si", 0.6667, 0.1667, 0.4607], ["Si", 0.8333, 0.5, 0.4607], ["Si", 0.0, 0.8333, 0.4607], ["Si", 0.0, 0.3333, 0.4607], ["C", 1.0, 0.5, 0.4463], ["C", 0.1667, 0.8333, 0.4463], ["C", 0.0, 0.0, 0.4463], ["C", 0.1667, 0.3333, 0.4463], ["C", 0.3333, 0.6667, 0.4463], ["C", 0.3333, 0.1667, 0.4463], ["C", 0.5, 0.5, 0.4463], ["C", 0.6667, 0.8333, 0.4463], ["C", 0.5, 1.0, 0.4463], ["C", 0.6667, 0.3333, 0.4463], ["C", 0.8333, 0.6667, 0.4463], ["C", 0.8333, 0.1667, 0.4463], ["Si", 1.0, 0.5, 0.4023], ["Si", 0.1667, 0.8333, 0.4023], ["Si", 0.0, 0.0, 0.4023], ["Si", 0.1667, 0.3333, 0.4023], ["Si", 0.3333, 0.6667, 0.4023], ["Si", 0.3333, 0.1667, 0.4023], ["Si", 0.5, 0.5, 0.4023], ["Si", 0.6667, 0.8333, 0.4023], ["Si", 0.5, 1.0, 0.4023], ["Si", 0.6667, 0.3333, 0.4023], ["Si", 0.8333, 0.6667, 0.4023], ["Si", 0.8333, 0.1667, 0.4023], ["C", 0.1667, 0.6667, 0.3877], ["C", 0.3333, 0.0, 0.3877], ["C", 0.1667, 0.1667, 0.3877], ["C", 0.3333, 0.5, 0.3877], ["C", 0.5, 0.8333, 0.3877], ["C", 0.5, 0.3333, 0.3877], ["C", 0.6667, 0.6667, 0.3877], ["C", 0.8333, 0.0, 0.3877], ["C", 0.6667, 0.1667, 0.3877], ["C", 0.8333, 0.5, 0.3877], ["C", 0.0, 0.8333, 0.3877], ["C", 0.0, 0.3333, 0.3877], ["H", 0.1667, 0.6667, 0.3628], ["H", 0.3333, 0.0, 0.3628], ["H", 0.1667, 0.1667, 0.3628], ["H", 0.3333, 0.5, 0.3628], ["H", 0.5, 0.8333, 0.3628], ["H", 0.5, 0.3333, 0.3628], ["H", 0.6667, 0.6667, 0.3628], ["H", 0.8333, 0.0, 0.3628], ["H", 0.6667, 0.1667, 0.3628], ["H", 0.8333, 0.5, 0.3628], ["H", 0.0, 0.8333, 0.3628], ["H", 0.0, 0.3333, 0.3628], ["Si", 0.0011, 0.5007, 0.9994], ["Si", 0.1705, 0.8403, 0.9997], ["Si", 0.0023, 0.0025, 0.999], ["Si", 0.1723, 0.3368, 0.0006], ["Si", 0.343, 0.6726, 0.0], ["Si", 0.3349, 0.169, 0.0014], ["Si", 0.5051, 0.5045, 0.0018], ["Si", 0.6695, 0.8351, 0.9999], ["Si", 0.5044, 0.0049, 0.9977], ["Si", 0.6721, 0.3381, 0.9997], ["Si", 0.8353, 0.6686, 0.001], ["Si", 0.8373, 0.1679, 0.9975], ["C", 0.1712, 0.6705, 0.0125], ["C", 0.3379, 0.0037, 0.0144], ["C", 0.1677, 0.1682, 0.0148], ["C", 0.3378, 0.5039, 0.0152], ["C", 0.5052, 0.839, 0.0142], ["C", 0.5034, 0.3357, 0.0143], ["C", 0.6698, 0.6701, 0.0154], ["C", 0.836, 0.0018, 0.0134], ["C", 0.6712, 0.1703, 0.0131], ["C", 0.8371, 0.503, 0.015], ["C", 0.0022, 0.8361, 0.0142], ["C", 0.0033, 0.3348, 0.0138], ["Si", 0.1675, 0.6673, 0.0577], ["Si", 0.3343, 0.0005, 0.0582], ["Si", 0.1661, 0.1664, 0.0585], ["Si", 0.334, 0.5008, 0.0587], ["Si", 0.501, 0.8346, 0.0581], ["Si", 0.5007, 0.3334, 0.0585], ["Si", 0.6671, 0.6674, 0.0588], ["Si", 0.8337, 0.0003, 0.0578], ["Si", 0.6675, 0.1672, 0.0575], ["Si", 0.834, 0.5001, 0.0585], ["Si", 0.0002, 0.8339, 0.0582], ["Si", 0.0001, 0.3331, 0.0579], ["C", 0.1667, 0.5, 0.0729], ["C", 0.3333, 0.8333, 0.0729], ["C", 0.1667, 1.0, 0.0729], ["C", 0.3333, 0.3333, 0.0729], ["C", 0.5, 0.6667, 0.0729], ["C", 0.5, 0.1667, 0.0729], ["C", 0.6667, 0.5, 0.0729], ["C", 0.8333, 0.8333, 0.0729], ["C", 0.6667, 1.0, 0.0729], ["C", 0.8333, 0.3333, 0.0729], ["C", 0.0, 0.6667, 0.0729], ["C", 0.0, 0.1667, 0.0729], ["Si", 0.1667, 0.5, 0.1169], ["Si", 0.3333, 0.8333, 0.1169], ["Si", 0.1667, 1.0, 0.1169], ["Si", 0.3333, 0.3333, 0.1169], ["Si", 0.5, 0.6667, 0.1169], ["Si", 0.5, 0.1667, 0.1169], ["Si", 0.6667, 0.5, 0.1169], ["Si", 0.8333, 0.8333, 0.1169], ["Si", 0.6667, 1.0, 0.1169], ["Si", 0.8333, 0.3333, 0.1169], ["Si", 0.0, 0.6667, 0.1169], ["Si", 0.0, 0.1667, 0.1169], ["C", 0.1667, 0.6667, 0.1315], ["C", 0.3333, 0.0, 0.1315], ["C", 0.1667, 0.1667, 0.1315], ["C", 0.3333, 0.5, 0.1315], ["C", 0.5, 0.8333, 0.1315], ["C", 0.5, 0.3333, 0.1315], ["C", 0.6667, 0.6667, 0.1315], ["C", 0.8333, 0.0, 0.1315], ["C", 0.6667, 0.1667, 0.1315], ["C", 0.8333, 0.5, 0.1315], ["C", 0.0, 0.8333, 0.1315], ["C", 0.0, 0.3333, 0.1315], ["Si", 0.1667, 0.6667, 0.1753], ["Si", 0.3333, 0.0, 0.1753], ["Si", 0.1667, 0.1667, 0.1753], ["Si", 0.3333, 0.5, 0.1753], ["Si", 0.5, 0.8333, 0.1753], ["Si", 0.5, 0.3333, 0.1753], ["Si", 0.6667, 0.6667, 0.1753], ["Si", 0.8333, 0.0, 0.1753], ["Si", 0.6667, 0.1667, 0.1753], ["Si", 0.8333, 0.5, 0.1753], ["Si", 0.0, 0.8333, 0.1753], ["Si", 0.0, 0.3333, 0.1753], ["C", 1.0, 0.5, 0.1898], ["C", 0.1667, 0.8333, 0.1898], ["C", 0.0, 0.0, 0.1898], ["C", 0.1667, 0.3333, 0.1898], ["C", 0.3333, 0.6667, 0.1898], ["C", 0.3333, 0.1667, 0.1898], ["C", 0.5, 0.5, 0.1898], ["C", 0.6667, 0.8333, 0.1898], ["C", 0.5, 1.0, 0.1898], ["C", 0.6667, 0.3333, 0.1898], ["C", 0.8333, 0.6667, 0.1898], ["C", 0.8333, 0.1667, 0.1898], ["Si", 1.0, 0.5, 0.2338], ["Si", 0.1667, 0.8333, 0.2338], ["Si", 0.0, 0.0, 0.2338], ["Si", 0.1667, 0.3333, 0.2338], ["Si", 0.3333, 0.6667, 0.2338], ["Si", 0.3333, 0.1667, 0.2338], ["Si", 0.5, 0.5, 0.2338], ["Si", 0.6667, 0.8333, 0.2338], ["Si", 0.5, 1.0, 0.2338], ["Si", 0.6667, 0.3333, 0.2338], ["Si", 0.8333, 0.6667, 0.2338], ["Si", 0.8333, 0.1667, 0.2338], ["C", 0.1667, 0.6667, 0.2484], ["C", 0.3333, 0.0, 0.2484], ["C", 0.1667, 0.1667, 0.2484], ["C", 0.3333, 0.5, 0.2484], ["C", 0.5, 0.8333, 0.2484], ["C", 0.5, 0.3333, 0.2484], ["C", 0.6667, 0.6667, 0.2484], ["C", 0.8333, 0.0, 0.2484], ["C", 0.6667, 0.1667, 0.2484], ["C", 0.8333, 0.5, 0.2484], ["C", 0.0, 0.8333, 0.2484], ["C", 0.0, 0.3333, 0.2484], ["H", 0.1667, 0.6667, 0.2732], ["H", 0.3333, 0.0, 0.2732], ["H", 0.1667, 0.1667, 0.2732], ["H", 0.3333, 0.5, 0.2732], ["H", 0.5, 0.8333, 0.2732], ["H", 0.5, 0.3333, 0.2732], ["H", 0.6667, 0.6667, 0.2732], ["H", 0.8333, 0.0, 0.2732], ["H", 0.6667, 0.1667, 0.2732], ["H", 0.8333, 0.5, 0.2732], ["H", 0.0, 0.8333, 0.2732], ["H", 0.0, 0.3333, 0.2732], ["O", 0.9915, 0.513, 0.6733], ["O", 0.0619, 0.766, 0.7905], ["O", 0.5302, 0.7295, 0.793], ["Y", 0.1023, 0.5005, 0.8507], ["Y", 0.9407, 0.5173, 0.78], ["Y", 0.2635, 0.2795, 0.7109], ["Y", 0.4086, 0.2202, 0.8752], ["O", 0.6371, 0.3772, 0.856], ["O", 0.8364, 0.5382, 0.908], ["O", 0.5066, 0.4575, 0.7797], ["O", 0.0322, 0.15, 0.7238], ["O", 0.7715, 0.5548, 0.8049], ["O", 0.2045, 0.7177, 0.911], ["O", 0.7013, 0.9978, 0.8253], ["O", 0.3388, 0.5173, 0.7261], ["O", 0.8642, 0.831, 0.8103], ["Y", 0.1262, 0.5071, 0.7069], ["Ti", 0.3423, 0.3356, 0.9355], ["O", 0.9958, 0.4913, 0.9615], ["O", 0.3649, 0.673, 0.9617], ["O", 0.2198, 0.1992, 0.9102], ["Ti", 0.0323, 0.9145, 0.7804], ["O", 0.8213, 0.6609, 0.9631], ["Ti", 0.9752, 0.1952, 0.7582], ["O", 0.5771, 0.5809, 0.8401], ["Ti", 0.5779, 0.4142, 0.8157], ["Y", 0.9698, 0.7571, 0.7055], ["O", 0.9033, 0.8473, 0.7462], ["Ti", 0.4875, 0.666, 0.6998], ["O", 0.7798, 0.081, 0.7501], ["Y", 0.3806, 0.1702, 0.7762], ["O", 0.0357, 0.695, 0.8604], ["O", 0.0373, 0.1308, 0.8497], ["O", 0.7965, 0.6321, 0.6737], ["Y", 0.4715, 0.9646, 0.9118], ["O", 0.6075, 0.7711, 0.7314], ["Y", 0.3608, 0.0108, 0.7015], ["O", 0.2045, 0.9696, 0.7457], ["O", 0.0122, 0.8594, 0.9102], ["Y", 0.539, 0.7572, 0.8475], ["O", 0.3655, 0.2761, 0.8279], ["O", 0.2047, 0.6403, 0.7844], ["Ti", 0.1684, 0.218, 0.8167], ["O", 0.5135, 0.3611, 0.9162], ["Y", 0.8103, 0.9867, 0.704], ["Ti", 0.0346, 0.7, 0.903], ["Ti", 0.1792, 0.008, 0.9361], ["O", 0.9687, 0.9547, 0.6757], ["O", 0.3174, 0.711, 0.8474], ["Y", 0.8176, 0.3055, 0.9268], ["O", 0.6723, 0.6627, 0.9141], ["O", 0.6833, 0.3587, 0.9614], ["O", 0.5087, 0.9979, 0.6731], ["O", 0.4732, 0.2742, 0.7253], ["Y", 0.8322, 0.8996, 0.9229], ["O", 0.5018, 0.5001, 0.6785], ["O", 0.9101, 0.3908, 0.8224], ["O", 0.794, 0.8615, 0.8676], ["O", 0.3032, 0.0194, 0.9068], ["Y", 0.689, 0.2044, 0.8421], ["O", 0.322, 0.1721, 0.9629], ["O", 0.1708, 0.8414, 0.6752], ["O", 0.8318, 0.1534, 0.6744], ["Y", 0.1721, 0.5134, 0.9326], ["Y", 0.7896, 0.6413, 0.8558], ["O", 0.3149, 0.1618, 0.6743], ["O", 0.0138, 0.4113, 0.8961], ["O", 0.3831, 0.9467, 0.7888], ["Ti", 0.8682, 0.985, 0.8331], ["O", 0.3636, 0.5074, 0.914], ["O", 0.1741, 0.8678, 0.9619], ["O", 0.3372, 0.6644, 0.6752], ["Ti", 0.2321, 0.796, 0.7601], ["Ti", 0.6276, 0.4332, 0.7028], ["O", 0.1949, 0.3488, 0.9626], ["O", 0.3889, 0.8507, 0.7342], ["O", 0.2237, 0.2686, 0.7704], ["O", 0.0203, 0.3836, 0.7526], ["O", 0.8408, 0.1655, 0.9597], ["Y", 0.2586, 0.8702, 0.8325], ["O", 0.5042, 0.0065, 0.9603], ["O", 0.666, 0.8233, 0.9613], ["O", 0.5416, 0.8056, 0.9029], ["Y", 0.6985, 0.6759, 0.7717], ["O", 0.1671, 0.3493, 0.6751], ["O", 0.0069, 0.0029, 0.9603], ["Y", 0.326, 0.5155, 0.7797], ["O", 0.753, 0.5417, 0.7329], ["O", 0.9792, 0.089, 0.7933], ["Ti", 0.6899, 0.5174, 0.9358], ["O", 0.5914, 0.2554, 0.7993], ["O", 0.0776, 0.6624, 0.7334], ["Ti", 0.5123, 0.6742, 0.9329], ["O", 0.663, 0.3316, 0.6745], ["O", 0.1992, 0.401, 0.8216], ["O", 0.6385, 0.8055, 0.6727], ["O", 0.5132, 0.5087, 0.963], ["O", 0.6765, 0.1473, 0.8939], ["Y", 0.5686, 0.9242, 0.7709], ["O", 0.1845, 0.034, 0.8078], ["O", 0.4442, 0.0489, 0.8549]]}, "definitions": "The barrier for holes is the channel's valence edge less the insulator's, and that for electrons is the insulator's conduction edge less the channel's. By our own rule, the glass's valence edge passes over one filled level for every 20 anions, which in oxides usually puts it 0.2 to 0.7 eV under the highest, and with nitrogen can put it further. Its conduction edge passes over up to as many empty levels that are spread over fewer than ten atoms.", "run_times": ["r²SCAN and HSE06 on the channel's crystal (8 atoms): 8 s on 16 vCPUs (Intel Xeon).", "melt, quench and vibrations of the glass with PET-MAD, 6 runs (100 atoms): 2,021 to 2,573 s each on 4 vCPUs (AMD EPYC).", "r²SCAN relaxation of the glass in the DFT code, 6 runs (100 atoms): 117 to 569 s each on 16 vCPUs (AMD EPYC, Intel Xeon).", "levels of the glass in the DFT code, once with HSE06 and twice with dielectric-dependent PBE0, 6 runs (100 atoms): 233 to 410 s each on 16 vCPUs (AMD EPYC, Intel Xeon).", "melt and quench of the insulator on the channel with PET-MAD, 10 runs (269 atoms): 490 to 1,411 s each on 16 vCPUs (AMD EPYC, Intel Xeon).", "r²SCAN relaxation of the stack in the DFT code, 10 runs (365 atoms): 255 to 1,136 s each on 16 vCPUs (Intel Xeon)."]}